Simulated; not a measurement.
{"formula": "AsO2", "space_group": "Pnma", "property": "relaxed structure and formation energy", "method": {"name": "r²SCAN+rVV10", "program": "our DFT code", "known_error": "On layered crystals in our tests, it missed measured formation enthalpies by 0.08 eV per atom and volumes by 1.9% on average. Its competing phases and elements may have used any of our builds. Put on one zero, their energies agreed within 0.13 meV per atom in nine of ten, but about one magnetic run in fifty ended in another state."}, "notes": ["A learned potential took the relaxation's first steps, and DFT finished it. No distortion of lower symmetry was looked for, except any that an order of spins or orbitals brings, so the crystal may be unstable against one.", "The hull is built from a list of measured and predicted phases of these elements, in the same method. Most of those were relaxed by a learned potential and then loosely by DFT, which in a few left the potential's cell as it was.", "A label such as As1 counts that element's sites, in the structure's order.", "The formation energy is relative to grey As and O₂ molecules.", "The gap in r²SCAN+rVV10 is typically 20 to 30% too narrow, by our tests."], "values": {"formation_energy_eV_per_atom": -1.284, "energy_above_hull_meV_per_atom": 0, "cohesive_energy_eV_per_atom": 4.2, "band_gap_eV": 4.49, "gap_is_direct": false, "least_direct_gap_eV": 4.68, "density_g_per_cm3": 4.42, "volume_Å3_per_atom": 13.39, "magnetic_order": "none", "dimensions_of_bonding": 2, "is_polar": false, "nearest_neighbours_Å": {"As–O": 1.63}, "neighbours": {"As1": "4 O (1 at 1.63, 2 at 1.71 and 1 at 1.72 Å) [AsO₄ tetrahedron, angles 102 to 119°]", "As2": "3 O (2 at 1.80 and 1 at 1.83 Å) [AsO₃ trigonal pyramid]", "O1": "2 As at 1.72 and 1.83 Å (124° apart)", "O2": "1 As at 1.63 Å", "O3": "2 As at 1.71 and 1.80 Å (124° apart)"}, "lowest_mixture_of_other_formulas": [{"formula": "As2O5", "space_group": "P2_12_12_1", "share_of_atoms": 0.583, "formation_energy_eV_per_atom": -1.263, "structure_is_from": "the Materials Project"}, {"formula": "As2O3", "space_group": "P2_1/c", "share_of_atoms": 0.417, "formation_energy_eV_per_atom": -1.299, "structure_is_from": "the Materials Project"}], "energy_above_that_mixture_meV_per_atom": -6}, "measured": ["Measured at an unlisted temperature: a = 8.597 Å, b = 5.235 Å and c = 7.269 Å (Jones et al., Acta Crystallographica B, 1980; COD 9007637). The relaxed volume is 1.7% smaller. In the measured cell, the relaxed fractional coordinates put every atom within 0.06 Å of its measured place.", "Measured on As2O4 (phase not stated): formation enthalpy -800.1 kJ/mol, or -1.3821 eV/atom (298 K).", "Measured on As2O4 (phase not stated): formation enthalpy -189.7 kcal/mol (298 K).", "Measured on As2O4 (phase not stated): formation enthalpy -734.3 kJ/mol (298 K).", "Measured: volume 13.63 Å³/atom (diffraction)."], "structure": {"cell": {"a": 8.458, "b": 5.242, "c": 7.251}, "sites": [["As", "4c", 0.0722, 0.25, 0.1731], ["As", "4c", 0.2665, 0.25, 0.8044], ["O", "4c", 0.2495, 0.25, 0.0555], ["O", "4c", 0.4069, 0.25, 0.4434], ["O", "8d", 0.0846, 0.5045, 0.321]], "relaxed_in": "r²SCAN+rVV10", "before_relaxation": {"source": "a measured one from the Crystallography Open Database", "space_group": "Pnma", "cell": {"a": 8.597, "b": 5.235, "c": 7.269}, "sites": [["As", "4c", 0.0738, 0.25, 0.1731], ["As", "4c", 0.2647, 0.25, 0.8035], ["O", "4c", 0.2465, 0.25, 0.0527], ["O", "4c", 0.4116, 0.25, 0.438], ["O", "8d", 0.09, 0.505, 0.3196]]}}, "notes_on_the_results": {"notes": ["Through its 4 O, As1 shares corners with 3 As (As–O–As 124°). Through its 3 O, As2 shares corners with 3 As (As–O–As 124°).", "The strongest bonds, judged by their lengths, form layers, and the shortest contact between those is As–O at 2.87 Å.", "Only estimates put some other structures of this formula higher, so one may still be lower. They rest partly on a stored DFT result in ABINIT's r²SCAN, shifted by a fit to the scale of our DFT code's r²SCAN+rVV10, and partly on structures that a learned potential relaxed, and DFT didn't. The nearest are in space groups C2/c and P2_1/c, and are estimated to lie about 50 and 170 meV per atom higher.", "The relaxed crystal is itself among the listed phases, one from the Materials Project, and the Materials Project or the COD lists a sample in its space group.", "No moments survive from a start with parallel spins.", "The band gap is indirect, from a point near k = (0, 0.4, 0.25) to the zone-boundary point k = (0.5, 0, 0). The least direct gap lies at a point near k = (0.03, 0.01, 0.14). Here k is in the reciprocal axes of the conventional cell."]}, "run_times": {"relaxation_and_ground_state": ["Our DFT code, r²SCAN+rVV10 single point (24 atoms, 45 k-points, spin-polarised): 20 s on 4 vCPUs (Intel Xeon 6975P-C).", "Our DFT code, r²SCAN+rVV10 relaxation, 2 runs (24 atoms): 25 s (45 k-points, 10 steps) and 28 s (120 k-points, 2 steps) on 4 vCPUs.", "Our DFT code, r²SCAN+rVV10 single point with band energies, 3 runs (24 atoms, 36 k-points): from 5 s (bands at 27 k-points) to 12 s (bands at 66 k-points) on 16 vCPUs (AMD EPYC), summing to 27 s.", "Together these used 12 vCPU-minutes."]}}